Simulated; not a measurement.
{"formula": "C8H11ClCuN2O3S", "space_group": "P-1", "property": "relaxed structure and formation energy", "method": {"name": "r²SCAN+rVV10", "program": "dft", "known_error": "On molecular and organic crystals with hydrogen in our tests, none with a Hubbard U, it put 14 formation energies 0.1 eV per atom below their measured enthalpies, and made volumes 5% too small, on average. Its competing phases and elements may have used any of our builds. Put on one zero, their energies agreed within 0.13 meV per atom in nine of ten, but about one magnetic run in fifty ended in another state."}, "notes": ["The hull is built from a list of measured and predicted phases of these elements, in the same method. Most of those were relaxed by a learned potential and then loosely by DFT, which in a few left the potential's cell as it was.", "In our tests the cohesive energies of 22 transition metals missed by 0.4 eV per atom on average, and a compound carries its elements' errors in proportion.", "The formation energy leaves out zero-point energy, which matters with so much hydrogen, and in our tests those of compounds rich in N–H bonds lay 0.06 to 0.19 eV per atom below their measured enthalpies.", "The cohesive energy is relative to free atoms, and not to free molecules.", "An organic compound can lie far above the hull and still keep, since its bonds change only over high barriers.", "The groups are judged by their atoms' distances, and leave out bonds to metals.", "A label such as N1 counts that element's sites, in the structure's order.", "Our list of phases has no other structure of this formula, so none was compared.", "r²SCAN binds monovalent Cu in oxides too weakly against divalent Cu and the metal, by about 0.1 eV for each Cu atom in our test against measurement. So it makes Cu₂O unstable against CuO and Cu, though the real one is stable. r²SCAN binds monovalent Cu in halides too weakly against divalent Cu and the metal, by 0.3 to 0.5 eV for each Cu atom in our tests against measurement. So it makes the real CuCl, CuBr and CuI unstable, and halides with less Cu too stable.", "Without a U, the gap in r²SCAN+rVV10 of a compound with moments on an open d shell can be several times too narrow.", "r²SCAN+rVV10 can choose the wrong magnetic order, or give one to a crystal that really has none."], "caution": "Some of these results are doubtful; see the notes after them.", "structure": {"cell": {"a": 8.115, "b": 8.168, "c": 9.021, "alpha": 105.26, "beta": 97.87, "gamma": 112.21}, "sites": [["N", "2i", 0.1263, 0.2183, 0.315], ["N", "2i", 0.1359, 0.6857, 0.7705], ["H", "2i", 0.006, 0.2479, 0.6594], ["H", "2i", 0.0418, 0.5474, 0.7311], ["H", "2i", 0.1811, 0.6693, 0.5402], ["H", "2i", 0.1866, 0.4648, 0.9259], ["H", "2i", 0.2619, 0.8972, 0.6799], ["H", "2i", 0.3034, 0.2305, 0.7373], ["H", "2i", 0.3504, 0.182, 0.2607], ["H", "2i", 0.3738, 0.641, 0.7616], ["H", "2i", 0.41, 0.8543, 0.9037], ["H", "2i", 0.4281, 0.5988, 0.012], ["H", "2i", 0.4809, 0.1962, 0.5342], ["Cu", "2i", 0.0105, 0.2079, 0.102], ["C", "2i", 0.0295, 0.2363, 0.4231], ["C", "2i", 0.0898, 0.2405, 0.5762], ["C", "2i", 0.1477, 0.7557, 0.636], ["C", "2i", 0.2552, 0.2288, 0.6185], ["C", "2i", 0.2836, 0.2032, 0.3548], ["C", "2i", 0.299, 0.6067, 0.9724], ["C", "2i", 0.3161, 0.7048, 0.8506], ["C", "2i", 0.3534, 0.2092, 0.506], ["O", "2i", 0.0932, 0.7579, 0.0933], ["O", "2i", 0.2195, 0.6093, 0.2441], ["O", "2i", 0.4249, 0.9078, 0.2237], ["S", "2i", 0.2608, 0.7311, 0.1478], ["Cl", "2i", 0.2211, 0.1465, 0.9816]], "relaxed_in": "r²SCAN+rVV10", "before_relaxation": {"source": "a measured one from the Crystallography Open Database", "space_group": "P-1", "cell": {"a": 8.294, "b": 8.362, "c": 9.11, "alpha": 103.77, "beta": 98.12, "gamma": 113.04}, "sites": [["N", "2i", 0.1223, 0.2175, 0.3126], ["N", "2i", 0.138, 0.6952, 0.7771], ["H", "2i", 0.0203, 0.2519, 0.643], ["H", "2i", 0.051, 0.57, 0.733], ["H", "2i", 0.1726, 0.6835, 0.56], ["H", "2i", 0.2011, 0.4944, 0.9297], ["H", "2i", 0.2478, 0.8857, 0.6731], ["H", "2i", 0.2961, 0.2419, 0.7174], ["H", "2i", 0.3426, 0.1922, 0.2812], ["H", "2i", 0.3725, 0.6699, 0.7812], ["H", "2i", 0.3988, 0.8472, 0.9099], ["H", "2i", 0.4104, 0.6049, 0.0074], ["H", "2i", 0.4578, 0.2122, 0.534], ["Cu", "2i", 0.0082, 0.2081, 0.0995], ["C", "2i", 0.0275, 0.2341, 0.4187], ["C", "2i", 0.0881, 0.242, 0.5712], ["C", "2i", 0.1491, 0.7631, 0.6417], ["C", "2i", 0.2519, 0.2348, 0.6151], ["C", "2i", 0.2789, 0.2069, 0.3555], ["C", "2i", 0.2998, 0.617, 0.9776], ["C", "2i", 0.3187, 0.7178, 0.8579], ["C", "2i", 0.348, 0.2172, 0.5065], ["O", "2i", 0.0941, 0.7556, 0.0926], ["O", "2i", 0.214, 0.605, 0.2401], ["O", "2i", 0.416, 0.9013, 0.2255], ["S", "2i", 0.2573, 0.7296, 0.1482], ["Cl", "2i", 0.2152, 0.1506, 0.9822]]}}, "values": {"formation_energy_eV_per_atom": -0.342, "energy_above_hull_meV_per_atom": 224, "cohesive_energy_eV_per_atom": 4.57, "band_gap_eV": 1.56, "gap_is_direct": true, "least_direct_gap_eV": 1.56, "density_g_per_cm3": 2.03, "volume_Å3_per_atom": 9.54, "magnetic_order": "ferromagnetic", "kind_of_order_is_decided_in_this_method": false, "net_moment_μB_per_formula_unit": 1.0, "covalent_groups_of_non_metals_per_formula_unit": {"C8H11N2O3S": 1}, "dimensions_of_bonding": 0, "is_polar": false, "nearest_neighbours_Å": {"N–H": 1.02, "H–C": 1.08, "N–C": 1.34, "O–S": 1.45, "Cu–O": 1.98, "Cu–Cl": 2.29}, "neighbours": {"N1": "2 C at 1.34 and 1.35 Å (120° apart) and 1 Cu at 1.99 Å", "N2": "1 H at 1.02 Å, 2 C at 1.47 Å (C–N–C 112°) and 1 Cu at 2.03 Å", "H1, H3, H4, H5, H6, H7, H8, H9, H10 and H11": "1 C at 1.08 to 1.10 Å", "H2": "1 N at 1.02 Å, facing 1 O at 2.10 Å (N–H···O 137°)", "Cu": "1 O at 1.98 Å, 2 N at 1.99 and 2.03 Å and 2 Cl at 2.29 and 2.61 Å [CuON₂Cl₂ square pyramid]", "C1": "1 N at 1.35 Å and 2 C at 1.39 and 1.50 Å", "C2, C4 and C8": "1 H at 1.08 to 1.09 Å and 2 C at 1.38 to 1.39 Å (C–C–C 119°)", "C3 and C7": "2 H at 1.09 to 1.10 Å (107° apart), 1 N at 1.47 Å and 1 C at 1.50 to 1.51 Å (N–C–C 109 to 112°)", "C5": "1 H at 1.08 Å, 1 N at 1.34 Å and 1 C at 1.38 Å (N–C–C 122°)", "C6": "2 H at 1.09 Å (109° apart), 1 C at 1.51 Å and 1 S at 1.78 Å (C–C–S 113°)", "O1": "1 S at 1.50 Å and 1 Cu at 1.98 Å (S–O–Cu 133°)", "O2 and O3": "1 S at 1.45 to 1.46 Å", "S": "3 O (1 at 1.45, 1 at 1.46 and 1 at 1.50 Å) and 1 C at 1.78 Å", "Cl": "2 Cu at 2.29 and 2.61 Å (86° apart)"}, "shortest_distances_of_other_pairs_Å": {"Cu–C": 2.82, "Cu–Cu": 3.34}, "lowest_mixture_of_other_formulas": [{"formula": "(NH4)2CO3·H2O", "space_group": "Pnma", "share_of_atoms": 0.315, "formation_energy_eV_per_atom": -0.855, "structure_is_from": "OQMD"}, {"formula": "C", "share_of_atoms": 0.278}, {"formula": "NH4Cl", "space_group": "P-43m", "share_of_atoms": 0.222, "formation_energy_eV_per_atom": -0.706, "structure_is_from": "the Materials Project"}, {"formula": "H2O", "space_group": "R-3", "share_of_atoms": 0.111, "formation_energy_eV_per_atom": -1.067, "structure_is_from": "the Materials Project"}, {"formula": "CuS", "space_group": "R-3m", "share_of_atoms": 0.074, "formation_energy_eV_per_atom": -0.291, "structure_is_from": "our own calculations"}], "energy_above_that_mixture_meV_per_atom": 224}, "measured": ["Measured at 291 K: a = 8.294 Å, b = 8.362 Å, c = 9.110 Å, α = 103.77°, β = 98.12° and γ = 113.04° (Acta Crystallographica E, 2008; COD 2217562). The relaxed volume is 5.5% smaller. In the measured cell, the relaxed fractional coordinates put every atom but H within 0.11 Å of its measured place, and every H within 0.28 Å. A measured place of H is often rough, above all where it was found with X-rays, which hardly see H and put it too near the atom that it is bonded to."], "notes_on_the_results": {"notes": ["DFT reaches this structure both by itself and after a learned potential has taken the relaxation's first steps. No distortion of lower symmetry was looked for, except any that an order of spins or orbitals brings, so the crystal may be unstable against one.", "Another state ties with parallel spins, which are shown by convention.", "The lowest orders that were compared lie within 1 meV per magnetic atom of each other, so in this method the crystal would order only below about 10 K, if at all, unless other pairs of spins couple more strongly.", "Its volume ends 5% smaller than in the measured structure from which it began. The calculation leaves out thermal and zero-point expansion.", "Through its 2 N, 1 O and 2 Cl, Cu shares an edge with 1 Cu, and a corner with 1 S. Through its 3 O, S shares a corner with 1 Cu. That count leaves out C.", "The strongest bonds, judged by their lengths, form separate Cu₂C₁₆O₆N₄H₂₂S₂Cl₂ groups, and the shortest contact between those is H–O at 2.10 Å. Between atoms other than H it is Cu–O at 2.87 Å.", "The formation energy is relative to N₂ molecules, H₂ molecules, fcc Cu, graphite, O₂ molecules, orthorhombic S₈ and Cl₂ molecules.", "The CuS in the mixture lies 8 meV per atom below a measured form, which is in space group P6_3/mmc (COD 9009723).", "The magnetic order is undecided, since the lowest states are too close to rank with confidence.", "The band gap is direct, at Γ. Both edges of the gap belong to the minority spin."]}, "run_times": {"relaxation_and_ground_state": ["The learned potential PET-MAD, first guess at the structure, which DFT may not use (54 atoms): 51 s on 4 vCPUs (AMD EPYC).", "r²SCAN+rVV10 single point, 25 runs: from 6 s (54 atoms, 18 k-points, light settings) to 26 s (108 atoms, 9 k-points, spin-polarised, light settings) on 16 vCPUs, summing to 4.8 min.", "r²SCAN+rVV10 relaxation, 5 runs (spin-polarised): from 25 s (54 atoms, 3×3×3 k-mesh, 2 steps) to 1.8 min (54 atoms, 3×3×3 k-mesh, 15 steps) on 16 vCPUs, summing to 4.1 min.", "r²SCAN+rVV10 single point with band energies, 2 runs (54 atoms, 80 k-points, spin-polarised): 65 s (bands at 30 k-points) and 67 s (bands at 98 k-points) on 16 vCPUs.", "Together these used 3.0 vCPU-hours."]}}